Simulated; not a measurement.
{"formula": "Cs3Sb2I9", "space_group": "P-3m1", "property": "relaxed structure and formation energy", "method": {"name": "r²SCAN+rVV10", "program": "our DFT code", "known_error": "On compounds with a large volume per atom in our tests, it missed measured formation enthalpies by 0.06 eV per atom and volumes by 1.7% on average. Its competing phases and elements may have used one too. Put on one zero, their energies agreed within 0.13 meV per atom in nine of ten, but about one magnetic run in fifty ended in another state."}, "notes": ["A learned potential took the relaxation's first steps, and DFT finished it. No distortion of lower symmetry was looked for, except any that an order of spins or orbitals brings, so the crystal may be unstable against one.", "The values with spin–orbit coupling rest on a further run, with no atom moved. All the others leave it out. In our tests on six compounds, our DFT code and VASP differed by 0.01 eV per atom on average in the coupling's effect on the formation energy.", "The hull is built from a list of measured and predicted phases of these elements, in the same method. Most of those were relaxed by a learned potential and then loosely by DFT, which in a few left the potential's cell as it was.", "A label such as Cs1 counts that element's sites, in the structure's order.", "The formation energy is relative to bcc Cs, rhombohedral Sb and solid I₂.", "The gap of a halide in r²SCAN+rVV10 is typically 25 to 35% too narrow, by our tests.", "With spin–orbit coupling a gap in r²SCAN+rVV10 is usually too narrow, so it needn't be nearer the real one than the gap without."], "structure": {"cell": {"a": 8.39, "c": 10.364}, "sites": [["Cs", "1a", 0, 0, 0], ["Cs", "2d", "1/3", "2/3", 0.3294], ["Sb", "2d", "1/3", "2/3", 0.8105], ["I", "3e", 0.5, 0, 0], ["I", "6i", 0.1656, 0.8344, 0.6614]], "relaxed_in": "r²SCAN+rVV10", "before_relaxation": {"source": "a measured one from the Crystallography Open Database", "space_group": "P-3m1", "cell": {"a": 8.435, "c": 10.39}, "sites": [["Cs", "1a", 0, 0, 0], ["Cs", "2d", "1/3", "2/3", 0.3257], ["Sb", "2d", "1/3", "2/3", 0.8096], ["I", "3e", 0.5, 0, 0], ["I", "6i", 0.1677, 0.8323, 0.6608]]}}, "values": {"formation_energy_eV_per_atom": -1.031, "energy_above_hull_meV_per_atom": 0, "cohesive_energy_eV_per_atom": 2.53, "band_gap_eV": 1.53, "gap_is_direct": false, "least_direct_gap_eV": 1.57, "density_g_per_cm3": 4.69, "volume_Å3_per_atom": 45.13, "magnetic_order": "none", "formation_energy_with_spin_orbit_eV_per_atom": -1.016, "band_gap_with_spin_orbit_eV": 1.4, "least_direct_gap_with_spin_orbit_eV": 1.42, "dimensions_of_bonding": 3, "is_polar": false, "nearest_neighbours_Å": {"Sb–I": 2.89, "Cs–I": 4.19}, "neighbours": {"Cs1": "12 I (6 at 4.20 and 6 at 4.25 Å) [CsI₁₂ cuboctahedron]", "Cs2": "12 I (3 at 4.19, 6 at 4.20 and 3 at 4.22 Å) [CsI₁₂ cuboctahedron]", "Sb": "6 I (3 at 2.89 and 3 at 3.12 Å) [SbI₆ octahedron, angles 85 to 94°]", "I1": "2 Sb at 3.12 Å (180° apart) and 4 Cs (2 at 4.19 and 2 at 4.20 Å)", "I2": "1 Sb at 2.89 Å and 4 Cs (2 at 4.20, 1 at 4.22 and 1 at 4.25 Å)"}, "lowest_mixture_of_other_formulas": [{"formula": "Cs2SbI5", "space_group": "I4mm", "share_of_atoms": 0.857, "formation_energy_eV_per_atom": -1.087, "structure_is_from": "Alexandria"}, {"formula": "SbI3", "space_group": "R-3", "share_of_atoms": 0.143, "formation_energy_eV_per_atom": -0.367, "structure_is_from": "the Materials Project"}], "energy_above_that_mixture_meV_per_atom": -46}, "measured": ["Measured at an unlisted temperature: a = 8.435 Å and c = 10.390 Å (Zhurnal Strukturnoi Khimii 40, 705, 1999; COD 1520793). The relaxed volume is 1.3% smaller. In the measured cell, the relaxed fractional coordinates put every atom within 0.04 Å of its measured place.", "The measured optical gap is 2.05 eV, at an unstated temperature, by optical measurement, on a film, taken here to be of the form with space group P-3m1 (Saparov et al., Chemistry of Materials, 2015).", "The measured ionisation energy is 5.6 eV, by photoelectron spectroscopy, on a film (Saparov et al., Chemistry of Materials, 2015).", "Measured: band gap 2.04 eV (2D layered, approximate).", "Measured: volume 46.04 Å³/atom (diffraction).", "Measured: volume 45.73 Å³/atom (diffraction)."], "notes_on_the_results": {"notes": ["Through its 6 I, Sb shares corners with 3 Sb (Sb–I–Sb 180°). That count leaves out Cs.", "Another structure of this formula, one from the Materials Project in space group P6_3/mmc, lies 5 meV per atom below the crystal, which counts as a tie, and has nearly the same volume.", "The relaxed crystal is itself among the listed phases, one from the Materials Project, and the Materials Project or the COD lists a sample in its space group.", "No moments survive from a start with parallel spins.", "The band gap is indirect, from a point near k = (0.13, 0.07, 0) to Γ. At their nearest, the two edges' k-points lie 0.15 Å⁻¹ apart. The least direct gap lies at Γ. Here k is in the reciprocal axes of the conventional cell."]}, "run_times": {"relaxation_and_ground_state": ["Our DFT code, r²SCAN+rVV10 single point, 2 runs (14 atoms, 18 k-points): 7 s and 14 s (spin-polarised) on 4 vCPUs (AMD EPYC 9R45).", "Our DFT code, r²SCAN+rVV10 relaxation (14 atoms, 18 k-points, 6 steps): 22 s on 4 vCPUs (Intel Xeon 6975P-C).", "Our DFT code, r²SCAN+rVV10 relaxation (14 atoms, 100 k-points, 2 steps): 13 s on 16 vCPUs (Intel Xeon).", "Our DFT code, r²SCAN+rVV10 single point with band energies, 2 runs (14 atoms, 18 k-points): 14 s (bands at 23 k-points) and 46 s (bands at 35 k-points) on 4 vCPUs.", "Our DFT code, r²SCAN+rVV10 single point with band energies (14 atoms, 18 k-points, bands at 21 k-points): 6 s on 16 vCPUs (AMD EPYC).", "Our DFT code, r²SCAN+rVV10+SOC single point with band energies (14 atoms, 18 k-points, bands at 10 k-points): 3 s on one H100 GPU.", "Our DFT code, r²SCAN+rVV10+SOC single point with band energies (14 atoms, 18 k-points, with a search for the band edges over many further k-points): 28 s on 16 vCPUs (Intel Xeon).", "Together these used 19 vCPU-minutes and 3 s of an H100."]}}